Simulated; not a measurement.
{"formula": "CoPdPt2O6", "space_group": "Cmmm", "property": "surface energy and band edges", "of": {"face": "(1 1 0)", "termination": "half a plane of PdPt, with O at 0.49 Å beneath it as cut"}, "method": {"name": "r²SCAN+U (U = 2.3 eV on Co) on a slab", "program": "dft"}, "notes": ["The cut leaves half of one plane on each side, and a face that ends in a whole plane can have very different values.", "The cut breaks 15.5 Pt–O (2.01 to 2.03 Å) and 10.4 Pd–O (1.97 Å) bonds per nm², for the two new faces together.", "In the slab, the orbitals that have a U started from the crystal's own filling. The free atoms were slightly shaken. The outer ions' other fillings weren't searched, and one may lie lower.", "The slab is bare and stoichiometric. A learned potential (PET-OMat) chose its cut and starting positions, from which r²SCAN+U relaxed it.", "The values leave out spin–orbit coupling.", "The remaining notes are on the crystal's structure and ground state.", "In our tests on oxides, the gap in r²SCAN with a U missed measured ones by 0.5 eV on average, and was about as often too wide as too narrow.", "r²SCAN+U can choose the wrong magnetic order, or give one to a crystal that really has none."], "caution": "Some of these results are doubtful; see the notes after them.", "structure": {"cell": {"a": 7.051, "b": 9.942, "c": 3.17}, "sites": [["Co", "2a", 0, 0, 0], ["Pd", "2b", 0.5, 0, 0], ["Pt", "4f", 0.25, 0.25, 0.5], ["O", "4j", 0, 0.1483, 0.5], ["O", "8p", 0.2131, 0.3721, 0]], "relaxed_in": "r²SCAN+U (U = 2.3 eV on Co)", "starting_structure": "a calculated one from the Open Quantum Materials Database", "slab": {"atoms": 40, "thickness_A": 11.5, "surface_cell": {"a": 6.34, "b": 6.87, "gamma": 117.5}}}, "values": {"surface_energy_J_per_m2": null, "ionisation_energy_eV": null, "electron_affinity_eV": null}, "ground_state": {"method": "r²SCAN+U", "program": "dft", "energy_above_hull_meV_per_atom": 0, "magnetic_order": "antiferromagnetic"}, "notes_on_the_results": {"notes": ["The slab, or the cell that it's set against, may not have kept the crystal's state of spins and orbitals, since the slab has under a quarter of that cell's gap. So its figures are unreliable, and none is given as a value."], "on_the_method": {"known_error": "None applies, since it gives no value."}}, "run_times": {"this_property": ["The learned potential PET-OMat, first guess at the structure, which DFT may not use (20 atoms): 6 s on 4 vCPUs (AMD EPYC).", "The learned potential PET-OMat, screening and relaxations of candidate slabs, 4 runs: from 69 s (at most 96 atoms, 1 face) to 4.6 min (at most 186 atoms, 4 faces) on 16 vCPUs, summing to 11 min.", "r²SCAN+U relaxation in a fixed cell, 8 runs (spin-polarised): from 57 s (20 atoms, 175 k-points, 5 steps) to 8.5 min (60 atoms, 16 k-points, cell with vacuum, 7 steps) on 16 vCPUs, summing to 30 min.", "r²SCAN+U single point, 12 runs (spin-polarised): from 12 s (20 atoms, 150 k-points) to 30 min (60 atoms, 81 k-points, cell with vacuum) on 16 vCPUs, summing to 70 min.", "r²SCAN+U single point with band energies (60 atoms, 25 k-points, bands at 20 k-points, spin-polarised, cell with vacuum): 4.7 min on 16 vCPUs (Intel Xeon).", "r²SCAN+U single point with band energies, 2 runs (20 atoms, bands at 1 k-point, spin-polarised): 22 s (75 k-points) and 25 s (45 k-points) on 4 vCPUs (Intel Xeon).", "HSE06 single point with band energies (20 atoms, 45 k-points, bands at 2 k-points, spin-polarised): 56 s on 16 vCPUs (Intel Xeon).", "HSE06 single point (40 atoms, 9 k-points, spin-polarised, cell with vacuum): 50 min on 16 vCPUs (Intel Xeon).", "Together these used 45 vCPU-hours.", "These runs were for 4 cuts of its faces together."]}}